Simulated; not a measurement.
{"formula": "YSc4Mg", "space_group": "P4/mmm", "property": "Bader charges", "method": {"name": "r²SCAN, with Bader's analysis of the density", "program": "our DFT code", "known_error": "In our tests on over 100 crystals, our DFT code's and VASP's mean charges of an element differed by 0.01 e in the median, and by about 0.3 e at most, in perchlorates, where our DFT code's match a calculation with all the electrons."}, "notes": ["A Bader charge is not an oxidation state: in a salt it's usually smaller, and in an alloy it also counts how the atoms share the space.", "Our own script averages the atoms' charges, and gives any maximum of the density on a bond between two like atoms of a non-metal or metalloid to those atoms.", "Electrons between the atoms, as in an electride, count as an atom's unless the density has a maximum there.", "The remaining notes are on the crystal's structure and ground state.", "r²SCAN can give a metal moments that are too large, or that the real one lacks, and can choose the wrong order."], "caution": "Some of these results are doubtful; see the notes after them.", "values": {"mean_charges_e": {"Y": 0.53, "Sc": null, "Mg": -0.7}, "mean_basin_volumes_Å3": {"Y": 26.4, "Sc": 23.7, "Mg": 27.2}, "electrons_outside_the_atoms_per_formula_unit": null}, "structure": {"cell": {"a": 3.542, "c": 12.381}, "sites": [["Y", "1a", 0, 0, 0], ["Sc", "2g", 0, 0, 0.3459], ["Sc", "2h", 0.5, 0.5, 0.1875], ["Mg", "1d", 0.5, 0.5, 0.5]], "relaxed_in": "r²SCAN", "starting_structure": "a calculated one from the Alexandria database"}, "ground_state": {"method": "r²SCAN", "program": "our DFT code", "energy_above_hull_meV_per_atom": 76, "magnetic_order": "ferrimagnetic", "kind_of_order_is_decided_in_this_method": false}, "notes_on_the_results": {"notes": ["The density has maxima away from the nuclei, whose 0.81 electrons per formula unit belong to no atom.", "Some are so faint that a small change of the density could remove them. Sc has +0.25 e with them and about +0.04 without, so its charge is not settled.", "The basins leave out 4% of the cell, where the density is under 0.001 electrons per bohr³ or belongs to no atom.", "The remaining notes are on the crystal's structure and ground state.", "The magnetic order is undecided, since the lowest states are too close to rank with confidence."]}, "run_times": {"this_property": ["Our DFT code, r²SCAN single point with Bader charges (6 atoms, 576 k-points, spin-polarised): 72 s on 4 vCPUs (AMD EPYC)."]}}